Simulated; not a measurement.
{"formula": "CrNi2Ir", "space_group": "P4/mmm", "property": "electric field gradients and quadrupole couplings", "method": {"name": "r²SCAN", "program": "our DFT code", "known_error": "These runs use our DFT code's usual PAW data, as the ground state did."}, "notes": ["The gradients are for atoms at rest. Vzz is the tensor's principal value of largest size. A coupling is the size of eQVzz/h, for the isotope's tabulated quadrupole moment Q (Stone, IAEA, INDC(NDS)-0833, 2021).", "Spin–orbit coupling is left out, which can move the gradients at and beside Ir. In our tests it moved some heavy elements' by next to nothing, and Bi's in Bi₂Se₃ by over half.", "The gradients are those of the magnetic state, whose order, uneven filling of the orbitals or slight distortion can give a site a gradient or an asymmetry that the structure's symmetry forbids. Where it makes a site's atoms differ, the largest is given. An NQR line leaves out the hyperfine field of that order, which would split it.", "The remaining notes are on the crystal's structure and ground state.", "r²SCAN puts the magnetic metals Cr, Fe and Co too low in energy beside many of their compounds, so one that has been made can seem unstable, most of all where that element is among its competing phases.", "r²SCAN can give a metal moments that are too large, or that the real one lacks, and can choose the wrong order."], "caution": "Some of these results are doubtful; see the notes after them.", "structure": {"cell": {"a": 3.624, "c": 3.647}, "sites": [["Cr", "1a", 0, 0, 0], ["Ni", "2e", 0, 0.5, 0.5], ["Ir", "1c", 0.5, 0.5, 0]], "relaxed_in": "r²SCAN", "starting_structure": "a calculated one from the Alexandria database"}, "values": {"sites": {"Cr": {"Vzz_1e21_V_per_m2": 1.92, "asymmetry": 0.0, "isotope": "53Cr", "quadrupole_coupling_size_MHz": 6.95, "highest_NQR_line_MHz": 3.47}, "Ni": {"Vzz_1e21_V_per_m2": -1.6, "asymmetry": 0.34, "isotope": "61Ni", "quadrupole_coupling_size_MHz": 6.29, "highest_NQR_line_MHz": 3.2}, "Ir": {"Vzz_1e21_V_per_m2": -6.24, "asymmetry": 0.0, "Vzz_axis": "along c", "isotope": "191Ir", "quadrupole_coupling_size_MHz": 123, "highest_NQR_line_MHz": 61.6}}}, "ground_state": {"method": "r²SCAN", "program": "our DFT code", "energy_above_hull_meV_per_atom": 51, "magnetic_order": "ferrimagnetic"}, "notes_on_the_results": {"notes": ["By Löwdin's projections in our DFT code, Ir's d orbitals hold 8.04 electrons, and dxy + dx²−y² − (dxz + dyz)/2 − dz² is −0.01, with z along the axis of Vzz. These counts move charge from anions to cations, so they compare only between sites with like neighbours, and to about 0.03 electron. A positive imbalance makes Vzz more positive, but uneven p orbitals, which aren't counted, often outweigh it.", "The gradient at Ir is less sure than the known error says.", "The gradient at Ni is less sure than the known error says. In our repeats of gradients over 0.3 × 10²¹ V/m² that passed our other checks, our DFT code's and VASP's sizes differed by over a quarter at 17 of 48 sites of Ni, against 4% of the sites of most other elements.", "At Cr and Ni, a coarser mesh of k-points may change the gradient by up to a quarter, or by 0.04 × 10²¹ V/m² where it is small."]}, "run_times": {"this_property": ["Our DFT code, r²SCAN single point with electric field gradients (4 atoms, 20,328 k-points, spin-polarised): 84 s on 16 vCPUs (Intel Xeon).", "Our DFT code, r²SCAN single point with electric field gradients on a coarser k-mesh as a check (4 atoms, 8,092 k-points, spin-polarised): 2.4 min on 4 vCPUs (Intel Xeon).", "Our DFT code, r²SCAN single point (4 atoms, 4,212 k-points, spin-polarised): 2.9 min on 4 vCPUs (Intel Xeon).", "Together these used 44 vCPU-minutes."]}}